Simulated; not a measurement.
{"formula": "ScMg2Au3", "space_group": "P4/mmm", "property": "relaxed structure and formation energy", "method": {"name": "r²SCAN", "program": "our DFT code", "known_error": "On alloys and other crystals with few anions or none in our tests, it missed measured formation enthalpies by 0.05 eV per atom and volumes by 1.5% on average. Its competing phases and elements may have used any of our builds. Put on one zero, their energies agreed within 0.13 meV per atom in nine of ten, but about one magnetic run in fifty ended in another state."}, "notes": ["A learned potential took the relaxation's first steps, and DFT finished it. No distortion of lower symmetry was looked for, except any that an order of spins or orbitals brings, so the crystal may be unstable against one.", "The values with spin–orbit coupling rest on a further run, with no atom moved. All the others leave it out. In our tests on six compounds, our DFT code and VASP differed by 0.01 eV per atom on average in the coupling's effect on the formation energy.", "The hull is built from a list of measured and predicted phases of these elements, in the same method. Most of those were relaxed by a learned potential and then loosely by DFT, which in a few left the potential's cell as it was.", "In our tests the cohesive energies of 22 transition metals missed by 0.4 eV per atom on average, and a compound carries its elements' errors in proportion.", "The states at the Fermi level are averaged over about 0.1 eV.", "A label such as Au1 counts that element's sites, in the structure's order.", "The formation energy is relative to hcp Sc (ferromagnetic in r²SCAN, unlike the real metal; the moments lower that metal by about 40 meV per Sc atom), hcp Mg and fcc Au."], "caution": "Some of these results are doubtful; see the notes after them.", "structure": {"cell": {"a": 3.285, "c": 10.088}, "sites": [["Sc", "1a", 0, 0, 0], ["Mg", "2g", 0, 0, 0.3378], ["Au", "1d", 0.5, 0.5, 0.5], ["Au", "2h", 0.5, 0.5, 0.172]], "relaxed_in": "r²SCAN", "before_relaxation": {"source": "a calculated one from the Alexandria database", "space_group": "P4/mmm", "cell": {"a": 3.33, "c": 10.101}, "sites": [["Sc", "1a", 0, 0, 0], ["Mg", "2g", 0, 0, 0.3374], ["Au", "1d", 0.5, 0.5, 0.5], ["Au", "2h", 0.5, 0.5, 0.1705]]}}, "values": {"formation_energy_eV_per_atom": -0.702, "energy_above_hull_meV_per_atom": 22, "cohesive_energy_eV_per_atom": 3.66, "band_gap_eV": 0.0, "states_at_fermi_level_per_eV_per_atom": 0.4, "unenhanced_sommerfeld_coefficient_mJ_per_K2_per_mol_of_atoms": 0.94, "density_g_per_cm3": 10.44, "volume_Å3_per_atom": 18.14, "magnetic_order": "none", "formation_energy_with_spin_orbit_eV_per_atom": -0.72, "band_gap_with_spin_orbit_eV": 0.0, "states_at_fermi_level_with_spin_orbit_per_eV_per_atom": 0.39, "dimensions_of_bonding": 3, "is_polar": false, "nearest_neighbours_Å": {"Mg–Au": 2.84, "Sc–Au": 2.9}, "neighbours": {"Sc": "8 Au at 2.90 Å and 4 Sc at 3.28 Å", "Mg": "8 Au (4 at 2.84 and 4 at 2.86 Å) and 5 Mg (1 at 3.27 and 4 at 3.28 Å)", "Au1": "8 Mg at 2.84 Å and 6 Au (4 at 3.28 and 2 at 3.31 Å)", "Au2": "4 Mg at 2.86 Å, 4 Sc at 2.90 Å and 5 Au (4 at 3.28 and 1 at 3.31 Å)"}, "shortest_distances_of_other_pairs_Å": {"Sc–Mg": 3.41}, "lowest_mixture_of_other_formulas": [{"formula": "ScMgAu2", "space_group": "Fm-3m", "share_of_atoms": 0.667, "formation_energy_eV_per_atom": -0.781, "structure_is_from": "the Materials Project"}, {"formula": "MgAu", "space_group": "Pm-3m", "share_of_atoms": 0.333, "formation_energy_eV_per_atom": -0.61, "structure_is_from": "the Materials Project"}], "energy_above_that_mixture_meV_per_atom": 22}, "notes_on_the_results": {"notes": ["Another structure of this formula, one from Alexandria in space group P-3m1, lies 14 meV per atom below the crystal. That structure has a formation energy of −0.716 eV per atom and 18.1 Å³ per atom, and is listed with 12 atoms in its primitive cell. On its own mesh of k-points, that structure's gap is zero in r²SCAN.", "No lower state came from starting with parallel or opposed spins."]}, "run_times": {"relaxation_and_ground_state": ["The learned potential PET-MAD, first guess at the structure, which DFT may not use (6 atoms): 10 s on 4 vCPUs (AMD EPYC).", "Our DFT code, r²SCAN single point, 10 runs: from 7 s (6 atoms, 100 k-points, spin-polarised) to 29 s (12 atoms, 144 k-points, spin-polarised, light settings) on 4 vCPUs (Intel Xeon), summing to 2.7 min.", "Our DFT code, r²SCAN relaxation (6 atoms, 384 k-points, 6 steps): 27 s on 4 vCPUs (Intel Xeon).", "Our DFT code, r²SCAN single point with band energies (6 atoms, 392 k-points, bands at 205 k-points): 21 s on 4 vCPUs (Intel Xeon).", "Our DFT code, r²SCAN single point with density of states (6 atoms, 243 k-points, 1,944-point k-mesh for the density of states): 13 s on 4 vCPUs (Intel Xeon).", "Our DFT code, r²SCAN+SOC single point with density of states (6 atoms, 243 k-points, 1,944-point k-mesh for the density of states): 13 s on 16 vCPUs (AMD EPYC).", "Together these used 19 vCPU-minutes."]}}